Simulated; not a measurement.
{"formula": "K2InVCl6", "space_group": "P-1", "property": "refractive index and optical absorption", "method": {"name": "r²SCAN+U+rVV10 by independent particles, moved to HSE06's gap, without excitons, local fields, phonons or spin–orbit coupling", "program": "dft", "known_error": "We have no test on magnets, and in our tests on 54 other crystals with direct gaps over 1.2 eV, it missed the refractive index measured below the gap by 3% on average."}, "notes": ["Spin–orbit coupling, which is left out, may change the gap and this spectrum.", "HSE06 can hold up moments and open a false gap in a compound that is really a metal, as many with one d electron or a mixed valence are.", "The onsets share the error of HSE06's gap. In our tests on 44 magnetic insulators of 3d metals, HSE06 missed the measured gap, mostly an edge of absorption, by 0.7 eV on average, and was usually too wide.", "The remaining notes are on the crystal's structure and ground state.", "In our tests on five chlorides and bromides, the gap in r²SCAN with a U was up to 1.5 eV too narrow.", "r²SCAN+U+rVV10 can choose the wrong magnetic order, or give one to a crystal that really has none.", "With a U, an order of the d orbitals can distort a crystal far more than it really does."], "caution": "Some of these results are doubtful; see the notes after them.", "structure": {"cell": {"a": 6.776, "b": 7.091, "c": 7.508, "alpha": 93.6, "beta": 116.08, "gamma": 115.76}, "sites": [["K", "2i", 0.4639, 0.224, 0.7266], ["In", "1a", 0, 0, 0], ["V", "1g", 0, 0.5, 0.5], ["Cl", "2i", 0.072, 0.7942, 0.3408], ["Cl", "2i", 0.1725, 0.3682, 0.3478], ["Cl", "2i", 0.4183, 0.7354, 0.8075]], "relaxed_in": "r²SCAN+U+rVV10 (U = 1 eV on V)", "starting_structure": "a calculated one from the Alexandria database"}, "values": {"refractive_index_at_long_wavelengths": 1.99, "electronic_permittivity": 3.98, "refractive_index_at_589_nm": 2.02, "refractive_index_at_589_nm_by_polarisation": {"at 10° from a": 1.56, "at 33° from c": 2.08, "nearly perpendicular to the ac plane": 2.31}, "birefringence_at_long_wavelengths": 0.245, "birefringence_at_589_nm": 0.749, "abbe_number": null, "onset_of_direct_absorption_at_1_per_μm_eV": 1.73, "onset_above_band_gap_eV": 0.02, "onset_of_direct_absorption_at_10_per_μm_eV": 1.94, "direct_absorption_at_589_nm_per_μm": 18, "efficiency_of_an_ideal_solar_cell_0.5_μm_thick_by_direct_absorption_percent": 23.6}, "ground_state": {"method": "r²SCAN+U+rVV10", "program": "dft", "energy_above_hull_meV_per_atom": 113, "magnetic_order": "antiferromagnetic"}, "notes_on_the_results": {"notes": ["Every transition is moved up by 0.93 eV, which makes the least direct gap 1.73 eV, as in HSE06. The band gap in HSE06 is 1.71 eV, and without phonons nothing is absorbed between the two.", "The transition across r²SCAN+U+rVV10's least direct gap is weak: its Kane energy 2|p|²/m is 0.25 eV, as a mean over polarisations. The first transition at that point whose mean Kane energy is 1 eV or more lies 1.99 eV higher.", "Some polarisation reaches 1 per μm at 1.73 eV, and at 3.72 eV all of them do, a spread of 1.99 eV. The first polarisation lies at 8° from a and the last at 38° from b, 89° apart. In between, the strongest absorption falls back to 0.07 per μm, at 2.89 eV.", "Up to 9 eV, the mean ε₂, smoothed by 0.1 eV, has 6 peaks, of which the lowest in energy and the most prominent are 3.1 at 2.1 eV, 2.4 at 3.3 eV, 2.4 at 4.1 eV and 3.3 at 6.6 eV.", "Light of 589 nm lies above the direct gap, so the index there is the real part of a complex one, which we haven't tested and which can change fast with the wavelength. The mean index doesn't rise from 656 nm to 486, where it is 2.39 and 1.87, so it has no Abbe number.", "The mean indices, the absorption, its onsets and the efficiency are from n and k averaged over the three principal polarisations, whose permittivities are the eigenvalues of the complex tensor. The electronic permittivity is the mean of those eigenvalues in the static limit, and so needn't be the mean index squared. At 589 nm the three polarisations have indices of 1.45, 1.94 and 2.68, and coefficients 4πk/λ of 11, 0.26 and 42 per μm. The principal polarisations aren't all linear here, so their indices differ from those of linear ones, which give the birefringence. The onsets that are given for single polarisations are for linear ones, which needn't be these. Where the polarisations differ much, a real film or powder can be far from their mean, depending on its grains' size and orientation.", "Sunlight (AM1.5G) offers 22.2 mA/cm² above the band gap of 1.71 eV, of which a film 500 nm thick on a mirror, with no reflection at its front, absorbs 18.3. With only the radiative loss of a perfect absorber with that gap, a film's efficiency would be 23.6%. That is as uncertain as the absorption near the edge.", "The shift exceeds the gap that it corrects, so the strength of the absorption near the edge is uncertain. Where that absorption is strong, the index is uncertain too, even at long wavelengths. In a magnet one shift for all transitions is crude, and those within an ion's own shell, which colour many such crystals, are missing.", "The remaining notes are on the crystal's structure and ground state.", "The crystal's relaxation began in space group R-3 with 10 atoms in the primitive cell, and didn't keep that symmetry."]}, "run_times": {"this_property": ["HSE06 single point with band energies (20 atoms, 18 k-points, bands at 7 k-points, spin-polarised): 2.1 min on 32 vCPUs (Intel Xeon).", "r²SCAN+U+rVV10 single point with independent-particle optics (20 atoms, 72 k-points, 36-point k-mesh for the optics, 195 bands, k·p interpolation between the k-points, spin-polarised): 2.5 min on 16 vCPUs (Intel Xeon).", "r²SCAN+U+rVV10 single point with independent-particle optics (20 atoms, 72 k-points, 1 k-point for the optics, 41 empty bands, spin-polarised): 2.8 min on 16 vCPUs (Intel Xeon).", "Together these used 2.5 vCPU-hours."]}}